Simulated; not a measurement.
{"formula": "LaAtCl2", "space_group": "P2_1/m", "property": "band gap", "method": {"name": "HSE06, without phonons or spin–orbit coupling, but for the values that name the coupling", "program": "dft", "known_error": "We have no test against measurement on compounds of At, and in our tests on ten ionic halides to which it gave 4 to 6 eV, HSE06 was 1.1 to 2.6 eV narrower than the measured band gap."}, "notes": ["The change that spin–orbit coupling makes to the gap is from HSE06 made self-consistent with it.", "Coordinates of k are in the reciprocal axes of the conventional cell.", "The remaining notes are on the crystal's structure and ground state.", "Nearly all the compounds of At from which the hull is built are copies of like elements' compounds, so a missing competing phase is likelier than usual.", "Spin–orbit coupling, left out unless a result names it, is strong in At. In our r²SCAN tests it raised four astatides' formation energies by 0.2 eV per At atom, lowered KAtF₄'s by as much, and narrowed the astatides' gaps by up to 0.9 eV."], "values": {"band_gap_eV": 3.55, "gap_type": "direct", "valence_top_at": "Γ", "conduction_bottom_at": "Γ", "least_direct_gap_eV": 3.55, "band_gap_with_spin_orbit_eV": 2.8, "least_direct_gap_with_spin_orbit_eV": 2.8}, "structure": {"cell": {"a": 7.256, "b": 4.503, "c": 8.035, "beta": 112.88}, "sites": [["La", "2e", 0.1772, 0.25, 0.3427], ["At", "2e", 0.74, 0.25, 0.9385], ["Cl", "2e", 0.0908, 0.25, 0.6724], ["Cl", "2e", 0.6094, 0.25, 0.4209]], "relaxed_in": "r²SCAN+rVV10", "starting_structure": "a guess, made by putting other elements into another crystal's structure, with its cell estimated from like compounds, by learned potentials and a fit to DFT's volumes"}, "ground_state": {"method": "r²SCAN+rVV10", "program": "dft", "energy_above_hull_meV_per_atom": 0, "band_gap_eV": 2.7, "band_gap_with_spin_orbit_eV": 2.03, "magnetic_order": "none"}, "notes_on_the_results": {"notes": ["The valence bands are as high at the zone-boundary point k = (0, 0, 0.5), to within 0.01 eV."]}, "run_times": {"this_property": ["HSE06 single point with band energies, 2 runs (8 atoms): 17 s (16 k-points, bands at 1 k-point) and 42 s (50 k-points, bands at 7 k-points) on 16 vCPUs (Intel Xeon).", "HSE06+SOC single point with band energies (8 atoms, 16 k-points, bands at 1 k-point): 6.0 min on 16 vCPUs (Intel Xeon).", "Together these used 1.9 vCPU-hours."]}}